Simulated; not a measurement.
{"formula": "CaSmCuO3Cl", "space_group": "P4/nmm", "property": "infrared spectrum", "method": {"name": "r²SCAN, from the harmonic vibrations at Γ and the Born charges, with those charges from Berry phases, and with the electronic permittivity in HSE06", "program": "our DFT code", "known_error": "In our tests of r²SCAN on 200 measured infrared and Raman lines of 41 crystals, half of the frequencies were within 1.6% and nine in ten within 7%, soft ones worst, but no intensity was compared with a measurement; none of those tests used our PAW files with 4f in the core or was on a magnet."}, "notes": ["In our tests HSE06's electronic permittivity was 5% below the measured one in MnO, and 7 to 25% below PBEsol+U's in four oxides.", "By symmetry, the optical modes are 5A1g + 2B1g + 7Eg, seen in Raman spectra alone; 5A2u + 6Eu, seen in infrared spectra alone; and B2u, seen in neither.", "Only a few kinds of bond are examined in naming a mode's motion, so it may also stretch others.", "The magnetic order has less symmetry than the atoms, and the modes are averaged over its domains, so any splitting that it causes is left out.", "The lines are at their harmonic, transverse frequencies. Stability away from Γ wasn't calculated. Intensities are areas, averaged over directions and for a mole of the formula as it's written. A relative one has the largest as 100, and is null where symmetry forbids the line. Brackets give the direction of the field that is absorbed. Only the main shares of the kinetic energy are given.", "The remaining notes are on the crystal's structure and ground state.", "Sm is calculated as trivalent, with its 4f electrons held in the core, so their moment and levels are left out. Its PAW file is pslibrary's, regenerated with an added f projector that was set by agreement with VASP.", "Sm's empty 4f level may really lie below the conduction band, and narrow the gap.", "r²SCAN can choose the wrong magnetic order, or give one to a crystal that really has none."], "caution": "Some of these results are doubtful; see the notes after them.", "structure": {"origin_choice": 2, "cell": {"a": 3.884, "c": 13.522}, "sites": [["Ca", "2c", 0.25, 0.25, 0.3367], ["Sm", "2c", 0.25, 0.25, 0.0894], ["Cu", "2c", 0.25, 0.25, 0.7778], ["O", "2a", 0.75, 0.25, 0], ["O", "4f", 0.75, 0.25, 0.2244], ["Cl", "2c", 0.25, 0.25, 0.5764]], "relaxed_in": "r²SCAN", "starting_structure": "a calculated one from the Materials Project"}, "values": {"infrared_active_lines": 11, "strongest_line_cm-1": 315, "its_intensity_km_per_mol": 1282, "total_intensity_km_per_mol": 4230, "highest_polar_longitudinal_frequency_cm-1": 654, "lines": [{"frequency_cm-1": 62, "symmetry": "Eu (⊥ c)", "relative_intensity": 2, "raman_active": false, "kinetic_energy": "Sm 43%, Cl 26%, Ca 16%"}, {"frequency_cm-1": 63, "symmetry": "Eg", "relative_intensity": null, "raman_active": true, "kinetic_energy": "Cu 40%, Ca 31%, O 20%"}, {"frequency_cm-1": 104, "symmetry": "A1g", "relative_intensity": null, "raman_active": true, "kinetic_energy": "Cu 58%"}, {"frequency_cm-1": 114, "symmetry": "Eu (⊥ c)", "relative_intensity": 0, "raman_active": false, "kinetic_energy": "Cl 60%, Cu 22%"}, {"frequency_cm-1": 120, "symmetry": "A2u (∥ c)", "relative_intensity": 9, "raman_active": false, "kinetic_energy": "Sm 38%, Cl 36%, Cu 22%"}, {"frequency_cm-1": 121, "symmetry": "Eg", "relative_intensity": null, "raman_active": true, "kinetic_energy": "Sm 92%"}, {"frequency_cm-1": 153, "symmetry": "Eg", "relative_intensity": null, "raman_active": true, "kinetic_energy": "Cl 74%"}, {"frequency_cm-1": 164, "symmetry": "A2u (∥ c)", "relative_intensity": 3, "raman_active": false, "kinetic_energy": "Cu 56%, Cl 37%"}, {"frequency_cm-1": 172, "symmetry": "A1g", "relative_intensity": null, "raman_active": true, "kinetic_energy": "Cu 39%, Ca 31%, Cl 18%"}, {"frequency_cm-1": 178, "symmetry": "Eu (⊥ c)", "relative_intensity": 35, "raman_active": false, "kinetic_energy": "Ca 67%, Cu 21%"}, {"frequency_cm-1": 181, "symmetry": "Eg", "relative_intensity": null, "raman_active": true, "kinetic_energy": "Ca 59%, Cl 19%, Cu 15%"}, {"frequency_cm-1": 202, "symmetry": "B1g", "relative_intensity": null, "raman_active": true, "kinetic_energy": "O 100%"}, {"frequency_cm-1": 215, "symmetry": "A1g", "relative_intensity": null, "raman_active": true, "kinetic_energy": "Sm 62%, Cl 37%"}, {"frequency_cm-1": 229, "symmetry": "A2u (∥ c)", "relative_intensity": 19, "raman_active": false, "kinetic_energy": "Ca 80%"}, {"frequency_cm-1": 253, "symmetry": "B2u", "relative_intensity": null, "raman_active": false, "kinetic_energy": "O 100%"}, {"frequency_cm-1": 265, "symmetry": "A1g", "relative_intensity": null, "raman_active": true, "kinetic_energy": "Ca 43%, Cl 31%, Sm 20%"}, {"frequency_cm-1": 315, "symmetry": "Eu (⊥ c)", "relative_intensity": 100, "raman_active": false, "kinetic_energy": "O 82%, Cu 17%"}, {"frequency_cm-1": 322, "symmetry": "Eg", "relative_intensity": null, "raman_active": true, "kinetic_energy": "O 80%, Cu 19%"}, {"frequency_cm-1": 340, "symmetry": "A2u (∥ c)", "relative_intensity": 32, "raman_active": false, "kinetic_energy": "O 85%"}, {"frequency_cm-1": 374, "symmetry": "Eu (⊥ c)", "relative_intensity": 35, "raman_active": false, "kinetic_energy": "O 90%"}, {"frequency_cm-1": 382, "symmetry": "B1g", "relative_intensity": null, "raman_active": true, "kinetic_energy": "O 100%"}, {"frequency_cm-1": 426, "symmetry": "A1g", "relative_intensity": null, "raman_active": true, "kinetic_energy": "O 81%"}, {"frequency_cm-1": 536, "symmetry": "Eg", "relative_intensity": null, "raman_active": true, "kinetic_energy": "O 99%"}, {"frequency_cm-1": 558, "symmetry": "A2u (∥ c)", "relative_intensity": 10, "raman_active": false, "kinetic_energy": "O 91%"}, {"frequency_cm-1": 574, "symmetry": "Eg", "relative_intensity": null, "raman_active": true, "kinetic_energy": "O 88%", "motion": "stretches Cu–O"}, {"frequency_cm-1": 574, "symmetry": "Eu (⊥ c)", "relative_intensity": 85, "raman_active": false, "kinetic_energy": "O 88%", "motion": "stretches Cu–O"}]}, "ground_state": {"method": "r²SCAN", "program": "our DFT code", "energy_above_hull_meV_per_atom": 0, "magnetic_order_without_4f_moments": "antiferromagnetic"}, "notes_on_the_results": {"notes": ["The second strongest line, at 574 cm⁻¹, is 85% as strong as the strongest, so a small error could make them change places.", "The Born charges, as means over directions and each element's atoms, are 2.53 for Ca, 3.86 for Sm, 1.93 for Cu, −2.32 for O and −1.34 for Cl. A line's dipole needn't follow from the mean Born charges, since their principal values run from 0.85 to 2.46 for Cu and from −3.04 to −1.64 for O.", "The remaining notes are on the crystal's structure and ground state.", "Without a U, the gap in r²SCAN of a compound with moments on an open d shell can be several times too narrow."]}, "run_times": {"this_property": ["Our DFT code, r²SCAN finite-difference Γ-point phonons with their ground state (28 atoms, 64 k-points, spin-polarised): 31 min on 16 vCPUs (AMD EPYC).", "Our DFT code, r²SCAN single point with Berry-phase polarisation, 18 runs (28 atoms, 147 k-points, spin-polarised): 28 s to 3.0 min each on 16 vCPUs (AMD EPYC), summing to 25 min.", "Our DFT code, HSE06 single point (28 atoms, 18 k-points, spin-polarised): 7.4 min on 16 vCPUs (AMD EPYC).", "Our DFT code, HSE06 DFPT permittivity and Born charges with their ground state (28 atoms, 18 k-points, spin-polarised): 24 min on 32 vCPUs (AMD EPYC).", "Together these used 30 vCPU-hours."]}}